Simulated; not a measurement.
{"material": "amorphous Si₅₂Li₃₅Al₁₃ oxide", "family": "silicate glasses and oxynitrides", "design": {"base": "Si", "second": "Al", "second_percent": 13, "third": "Li", "third_percent": 35, "fourth": null, "fourth_percent": 0, "nitrogen": 0}, "nominal_atomic_percent": {"Al": 5.39, "Li": 14.52, "O": 58.51, "Si": 21.58}, "method": "One cell of this glass, which learned potentials quenched from the melt and DFT then relaxed. One cell's values scatter about the glass's. Springs kept the hot anions from pairing. So fast a quench leaves more disorder than a real glass has, and the composition may really crystallise or unmix. VASP then calculated the cells in r²SCAN+rVV10 at one k-point, without spin. A cell counts as relaxed if no force is over 0.15 eV/Å. A learned potential proposes how the ions follow a strain or a field, and directions in which it slides are pinned. That can leave one cell's modulus a fifth too high. The moduli are Voigt's averages, an upper bound. Neighbours are counted within 1.32 times the cation's usual distance to its three nearest anions, and their means are over the cations. The mean bond length averages each kind of bond's median. The formation energy is from the elements' crystals and molecules, whose runs had their own cutoff and k-meshes, with no correction. The electrons' responses are plain r²SCAN's. The spectrum is of independent electrons on a finer mesh, with the empty bands raised by HSE06's shift. Tauc's line is fitted where α is 30,000 to 200,000 per cm, and no gap is given where it ends well below the cells' lowest transitions. The index is at 633 nm, from ε∞ in a finite field, with that spectrum's dispersion.", "check_against_measurements": {"summary": "Against measurements on dense films and bulk glasses of oxides and oxynitrides, this method's mean error, and its root-mean-square error in a change, were: density 1% low and 5% (45 cases); Young's modulus 18% low and 21% (29 cases); index 1% high and 3% (34 cases); dielectric constant κ 3% low and 37% (76 cases); Tauc gap 13% low and 23% (31 cases, and 1 with no value). Over amorphous materials of all sorts, they were 1% high and 2% for 50 bond lengths, and 1% high and 13% for 53 coordination numbers. No formation energy or thermal conductivity was compared.", "properties": {"density": {"bar": "met", "least_change_taken_as_resolved": "12%"}, "Young's modulus": {"bar": "missed, with an error in a change of 21% (23% among films), against a bar of 11% and 64% for predicting no change", "least_change_taken_as_resolved": "26%"}, "refractive index": {"bar": "missed, with an error in a change of 4.1% among films, against a bar of 3.5% and 19% for predicting no change", "least_change_taken_as_resolved": "7%"}, "dielectric constant κ": {"bar": "missed, with an error in a change of 37% (45% among films), against a bar of 15% and 90% for predicting no change", "least_change_taken_as_resolved": "45%"}, "Tauc gap": {"bar": "missed, with an error in a change of 23%, against a bar of 9% and 39% for predicting no change", "least_change_taken_as_resolved": "26%"}, "mean bond length": {"bar": "missed, with an error in a change of 2.7% among films, against a bar of 2% and 22% for predicting no change", "least_change_taken_as_resolved": "4%"}, "mean coordination number": {"bar": "missed, with an error in a change of 13% (15% among films), against a bar of 10% and 69% for predicting no change", "least_change_taken_as_resolved": "17%"}}}, "atoms_in_the_cell": {"Al": 5, "Li": 15, "O": 59, "Si": 22}, "density_g_per_cm3": 2.381, "youngs_modulus_gpa": 78.569, "mean_coordination": 4.071, "mean_bond_length_angstrom": 1.793, "formation_energy_ev_per_atom": -2.886, "bulk_modulus_gpa": 43.364, "shear_modulus_gpa": 32.791, "failures": [], "structure_from_the_learned_potential": {"cubic_cell_side_angstrom": 10.836, "positions_angstrom": {"Al": [[5.207, 6.844, 4.02], [8.305, 3.811, 0.433], [7.697, 10.581, 0.438], [7.506, 7.877, 4.761], [3.256, 9.94, 0.206]], "Li": [[2.816, 8.198, 8.529], [8.156, 5.447, 3.398], [8.551, 1.454, 2.621], [6.277, 9.872, 7.262], [6.041, 8.94, 1.989], [1.998, 5.146, 2.512], [0.543, 0.208, 2.236], [10.681, 9.305, 7.4], [2.37, 6.723, 5.616], [0.255, 7.242, 8.925], [1.602, 2.234, 3.386], [8.009, 8.095, 7.812], [4.677, 6.883, 7.734], [2.933, 2.166, 0.026], [0.11, 1.373, 7.031]], "O": [[6.674, 9.199, 0.109], [0.279, 3.344, 6.566], [6.227, 8.213, 8.441], [3.187, 6.359, 8.994], [0.214, 4.52, 1.653], [2.965, 1.207, 5.253], [6.808, 0.858, 1.545], [4.711, 3.647, 5.338], [2.032, 8.961, 0.953], [4.517, 10.485, 1.243], [9.952, 10.718, 6.497], [9.779, 7.695, 7.479], [2.416, 4.703, 6.005], [8.996, 5.417, 0.194], [9.654, 6.514, 2.558], [8.596, 3.62, 2.221], [4.62, 2.318, 1.183], [0.058, 0.964, 9.125], [0.42, 6.867, 0.369], [6.805, 6.303, 4.347], [9.301, 5.238, 6.247], [8.366, 0.27, 9.773], [3.354, 7.961, 6.635], [6.643, 3.62, 10.807], [9.032, 10.383, 1.597], [8.909, 2.233, 8.093], [1.207, 7.134, 2.817], [10.34, 4.164, 4.115], [5.021, 4.962, 1.548], [3.793, 5.943, 4.369], [5.435, 8.298, 5.075], [4.168, 9.092, 9.805], [7.614, 8.722, 3.172], [2.097, 0.645, 7.621], [4.644, 4.631, 7.815], [6.647, 3.181, 7.114], [8.733, 2.734, 5.579], [2.941, 6.436, 1.092], [10.657, 1.977, 2.659], [4.325, 2.029, 7.407], [3.319, 9.62, 4.414], [1.165, 9.316, 8.799], [0.576, 5.878, 7.416], [2.254, 0.629, 2.768], [2.628, 3.738, 3.516], [10.357, 8.993, 3.331], [2.39, 0.443, 10.259], [7.408, 0.709, 6.481], [8.656, 0.02, 4.174], [4.441, 10.355, 6.652], [7.742, 9.123, 6.055], [0.568, 6.923, 5.145], [9.345, 2.568, 10.639], [4.847, 0.851, 3.452], [9.225, 7.312, 4.889], [3.943, 3.921, 10.245], [5.373, 6.955, 10.687], [2.105, 3.949, 8.484], [5.004, 7.455, 2.388]], "Si": [[3.396, 4.405, 4.713], [8.55, 10.526, 5.799], [10.577, 7.386, 3.726], [4.582, 6.49, 1.176], [1.674, 7.468, 1.3], [5.226, 0.938, 1.866], [9.86, 3.879, 5.624], [3.444, 4.817, 8.944], [5.076, 3.377, 6.885], [8.905, 9.679, 3.036], [1.325, 4.484, 7.165], [3.326, 0.338, 3.876], [10.184, 3.475, 2.625], [9.369, 1.484, 9.474], [7.881, 2.208, 6.864], [5.159, 3.719, 0.512], [4.101, 9.006, 5.708], [5.654, 8.407, 9.93], [10.195, 5.867, 1.14], [10.189, 6.661, 6.315], [1.413, 0.038, 9.017], [3.453, 0.843, 6.751]]}}, "structure_relaxed_by_dft": {"cubic_cell_side_angstrom": 10.788, "positions_angstrom": {"Al": [[5.175, 6.809, 3.985], [8.26, 3.813, 0.407], [7.687, 10.533, 0.427], [7.46, 7.84, 4.731], [3.254, 9.911, 0.239]], "Li": [[2.802, 8.167, 8.51], [8.093, 5.389, 3.353], [8.496, 1.465, 2.634], [6.26, 9.854, 7.237], [6.015, 8.927, 1.977], [1.982, 5.121, 2.495], [0.543, 0.178, 2.168], [10.654, 9.265, 7.366], [2.365, 6.682, 5.6], [0.278, 7.231, 8.919], [1.552, 2.182, 3.467], [7.963, 8.041, 7.779], [4.655, 6.831, 7.7], [2.845, 2.166, 0.203], [0.153, 1.359, 6.993]], "O": [[6.666, 9.152, 0.095], [0.275, 3.306, 6.515], [6.175, 8.175, 8.376], [3.132, 6.335, 8.973], [0.214, 4.511, 1.607], [2.916, 1.199, 5.227], [6.817, 0.849, 1.56], [4.703, 3.638, 5.308], [2.03, 8.937, 0.985], [4.535, 10.419, 1.271], [9.917, 10.68, 6.466], [9.739, 7.666, 7.464], [2.411, 4.66, 5.981], [8.94, 5.418, 0.159], [9.598, 6.493, 2.534], [8.553, 3.627, 2.194], [4.619, 2.3, 1.206], [0.059, 0.963, 9.087], [0.41, 6.87, 0.349], [6.77, 6.263, 4.309], [9.247, 5.206, 6.215], [8.312, 0.285, 9.701], [3.339, 7.918, 6.615], [6.607, 3.595, 10.726], [9.038, 10.329, 1.562], [8.89, 2.249, 8.031], [1.202, 7.075, 2.806], [10.321, 4.154, 4.074], [5.02, 4.94, 1.559], [3.755, 5.912, 4.324], [5.42, 8.253, 5.047], [4.149, 9.062, 9.783], [7.587, 8.696, 3.148], [2.087, 0.63, 7.602], [4.614, 4.626, 7.802], [6.628, 3.196, 7.088], [8.678, 2.722, 5.503], [2.925, 6.393, 1.073], [10.6, 1.957, 2.63], [4.301, 2.031, 7.379], [3.297, 9.569, 4.386], [1.161, 9.266, 8.802], [0.564, 5.837, 7.389], [2.265, 0.637, 2.719], [2.608, 3.688, 3.485], [10.334, 8.957, 3.327], [2.381, 0.458, 10.254], [7.365, 0.713, 6.45], [8.625, 0.035, 4.144], [4.427, 10.315, 6.616], [7.705, 9.085, 6.023], [0.569, 6.882, 5.128], [9.311, 2.579, 10.582], [4.848, 0.848, 3.475], [9.18, 7.279, 4.873], [3.904, 3.905, 10.231], [5.36, 6.906, 10.62], [2.081, 3.905, 8.456], [4.968, 7.443, 2.365]], "Si": [[3.376, 4.371, 4.678], [8.512, 10.484, 5.767], [10.53, 7.343, 3.715], [4.565, 6.459, 1.161], [1.67, 7.436, 1.295], [5.234, 0.93, 1.891], [9.815, 3.86, 5.574], [3.403, 4.792, 8.929], [5.054, 3.379, 6.863], [8.886, 9.641, 3.011], [1.312, 4.443, 7.135], [3.313, 0.334, 3.853], [10.148, 3.465, 2.585], [9.329, 1.495, 9.415], [7.85, 2.215, 6.813], [5.136, 3.697, 0.517], [4.085, 8.961, 5.681], [5.633, 8.368, 9.878], [10.138, 5.862, 1.111], [10.141, 6.626, 6.3], [1.413, 0.04, 9.009], [3.432, 0.843, 6.723]]}}, "run_times": ["melt and quench on the learned potential PET-MAD-S 1.6 (with VASP's single points, to correct its pressure), 6 runs (99 to 101 atoms): 3,367 to 5,909 s each on 4 vCPUs (AMD EPYC, Intel Xeon).", "r²SCAN+rVV10 relaxation in VASP, 6 runs (99 to 101 atoms): 279 to 900 s each on 16 vCPUs (AMD EPYC).", "r²SCAN response to a field in VASP, 4 runs (99 to 101 atoms): 747 to 1,358 s each on 16 vCPUs (AMD EPYC).", "r²SCAN+rVV10 force constants in VASP, 4 runs (99 to 101 atoms): 443 to 1,631 s each on 16 vCPUs (AMD EPYC, Intel Xeon).", "r²SCAN+rVV10 elastic constants in VASP, 6 runs (99 to 101 atoms): 659 to 884 s each on 16 vCPUs (AMD EPYC, Intel Xeon).", "HSE06 levels in VASP, 4 runs (99 to 101 atoms): 108 to 124 s each on 16 vCPUs (AMD EPYC).", "r²SCAN optical spectrum in VASP, 4 runs (99 to 101 atoms): 397 to 581 s each on 16 vCPUs (AMD EPYC, Intel Xeon)."]}